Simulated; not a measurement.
{"formula": "SrNi2Zn2", "space_group": "I4/mmm", "property": "orbital make-up of the electronic states", "method": {"name": "r²SCAN, with Löwdin's projections of the states", "program": "our DFT code", "known_error": "In our tests on 61 crystals, our DFT code and VASP agreed within 0.05 eV on a centre and 1 point on a share nine times in ten, but another choice of orbitals often changes a share by 10 to 60% of itself, and typically moves a centre by 0.1 eV, or by 0.3 for an early metal's d and 0.7 for a metal's p."}, "notes": ["Our DFT code projects the states on free atoms' orbitals, made orthogonal by Löwdin's method, and our own script averages over energy, so counts and shares are approximate.", "A shell's centre is the mean energy of the middle 80% of its filled states, over all its element's atoms, and its marks are the means around their 10% and 90% points. Its count includes its share of the bonds, so a formally empty shell has one too.", "In our tests against measurement (in arXiv:1505.05245 and arXiv:2007.11150), r²SCAN put the d states of Zn and Cd 1.6 to 3.2 eV too high.", "Energies are from the Fermi level, and states are counted down to −12 eV, or −17 for Zn 3d. A shell may have gaps between its marks, so its centre is a mean and needn't be a level. Weight in a distant band can pull a mark far out, and the centre too.", "Densities of states are of both spins, and are converged to about 5%, except beside narrow peaks and in dips. Those at the Fermi level are averaged over about 0.1 eV, so beside a steep edge they take in its tail.", "The rest of the states lies in shells that aren't named, such as most elements' outer s, or in no orbital, as between the atoms. Most metals' empty p shells aren't projected on, so their neighbours' counts and shares take in part of that weight.", "The empty d shell of Sr is projected on for the shares, and not for the counts.", "The d shell of Sr is wide enough to take in part of the neighbours' states, so its weight at the Fermi level can be too high."], "values": {"filled_shells": {"Ni 3d": {"electrons_per_atom": 9.1, "centre_eV": -1.53, "lower_mark_eV": -2.4, "upper_mark_eV": -0.8}, "Zn 3d": {"electrons_per_atom": 10.0, "centre_eV": -7.27, "lower_mark_eV": -7.5, "upper_mark_eV": -7.0}}, "states_at_the_fermi_level_per_eV_per_atom": 0.47, "mean_states_per_eV_per_atom_in_ranges_from_the_fermi_level": {"−1.5 to 0 eV": 1.4, "−0.3 to 0 eV": 0.54, "0 to 0.3 eV": 0.45, "0 to 1.5 eV": 0.51}, "shares_at_the_fermi_level_percent": {"Ni 3d": 50, "Sr 4d": 13, "Zn 3d": 1, "the rest": 36}, "states_at_the_fermi_level_per_eV_per_atom_of_its_element": {"Sr 4d": 0.31, "Ni 3d": 0.59, "Zn 3d": 0.007}}, "structure": {"cell": {"a": 4.145, "c": 10.1}, "sites": [["Sr", "2a", 0, 0, 0], ["Ni", "4e", 0, 0, 0.3827], ["Zn", "4d", 0, 0.5, 0.25]], "relaxed_in": "r²SCAN", "starting_structure": "a calculated one from the Open Quantum Materials Database"}, "ground_state": {"method": "r²SCAN", "program": "our DFT code", "energy_above_hull_meV_per_atom": 105, "magnetic_order": "none"}, "notes_on_the_results": {"notes": ["Within 1.5 eV of the Fermi level the density of states, per eV and atom and averaged over about 0.1 eV, is highest (2.73) at −0.95 eV. It stays above half of that from −2.28 to −0.83 eV, which reaches beyond those 1.5 eV. Within 1.5 eV of the Fermi level it is lowest (0.44) at +0.10 eV."]}, "run_times": {"this_property": ["Our DFT code, r²SCAN single point with density of states, 2 runs (5 atoms, 9×9×9 k-mesh, 17×17×17 k-mesh for the density of states): 32 to 53 s each on 4 vCPUs.", "Of these, the runs added for the analysis of the shells (methods run: r²SCAN) used 2.1 vCPU-minutes.", "Of these, the runs added for the analysis of the Fermi level (methods run: r²SCAN) used 3.5 vCPU-minutes.", "A calculation may also rest on runs that weren't added for it."]}}